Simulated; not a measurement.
{"formula": "Nb4Co2C", "space_group": "Fd-3m", "property": "relaxed structure and formation energy", "method": {"name": "r²SCAN", "program": "dft", "known_error": "On magnetic metals in our tests, it missed measured formation enthalpies by 0.08 eV per atom and volumes by 2% on average. Its competing phases and elements may have used one too. Put on one zero, their energies agreed within 0.13 meV per atom in nine of ten, but about one magnetic run in fifty ended in another state."}, "notes": ["A learned potential took the relaxation's first steps, and DFT finished it. No distortion of lower symmetry was looked for, except any that an order of spins or orbitals brings, so the crystal may be unstable against one.", "The hull is built from a list of measured and predicted phases of these elements, in the same method. Most of those were relaxed by a learned potential and then loosely by DFT, which in a few left the potential's cell as it was.", "In our tests the cohesive energies of 22 transition metals missed by 0.4 eV per atom on average, and a compound carries its elements' errors in proportion.", "The states at the Fermi level are averaged over about 0.1 eV.", "A label such as Nb1 counts that element's sites, in the structure's order.", "Our list of phases has no other structure of this formula, so none was compared.", "r²SCAN puts the magnetic metals Cr, Fe and Co too low in energy beside many of their compounds, so one that has been made can seem unstable, most of all where that element is among its competing phases. In our tests, the formation energies of CoSb, Co₂P, Zr₂Co, HfCo₂, FeGe, FeSi and Cr₃Si lay about 0.1 to 0.2 eV per atom above measured ones, but those of Pt's alloys with Cr or Fe (CrPt₃, FePt, FePt₃ and Fe₃Pt) lay about as far below.", "r²SCAN can give a metal moments that are too large, or that the real one lacks, and can choose the wrong order."], "structure": {"origin_choice": 2, "cell": {"a": 11.683}, "sites": [["Nb", "16c", 0, 0, 0], ["Nb", "48f", 0.4391, 0.125, 0.125], ["Co", "32e", 0.2071, 0.2071, 0.2071], ["C", "16d", 0.5, 0.5, 0.5]], "relaxed_in": "r²SCAN", "before_relaxation": {"source": "a calculated one from the Materials Project", "space_group": "Fd-3m", "origin_choice": 2, "cell": {"a": 11.688}, "sites": [["Nb", "16c", 0, 0, 0], ["Nb", "48f", 0.4377, 0.125, 0.125], ["Co", "32e", 0.2048, 0.2048, 0.2048], ["C", "16d", 0.5, 0.5, 0.5]]}}, "values": {"formation_energy_eV_per_atom": -0.301, "energy_above_hull_meV_per_atom": 25, "cohesive_energy_eV_per_atom": 6.41, "band_gap_eV": 0.0, "states_at_fermi_level_per_eV_per_atom": 0.72, "unenhanced_sommerfeld_coefficient_mJ_per_K2_per_mol_of_atoms": 1.69, "density_g_per_cm3": 8.36, "volume_Å3_per_atom": 14.24, "magnetic_order": "ferromagnetic", "kind_of_order_is_decided_in_this_method": true, "net_moment_μB_per_formula_unit": 3.59, "dimensions_of_bonding": 3, "is_polar": false, "nearest_neighbours_Å": {"Nb–C": 2.18, "Nb–Co": 2.52}, "neighbours": {"Nb1": "6 Co at 2.52 Å and 6 Nb at 3.02 Å [icosahedron]", "Nb2": "2 C at 2.18 Å (142° apart), 4 Co (2 at 2.78 and 2 at 3.03 Å) and 10 Nb (2 at 3.02, 4 at 3.07 and 4 at 3.11 Å)", "Co": "9 Nb (3 at 2.52, 3 at 2.78 and 3 at 3.03 Å) and 3 Co at 2.71 Å [icosahedron]", "C": "6 Nb at 2.18 Å [CNb₆ octahedron]"}, "lowest_mixture_of_other_formulas": [{"formula": "NbCo", "space_group": "Pm-3m", "share_of_atoms": 0.571, "formation_energy_eV_per_atom": -0.127, "structure_is_from": "the Materials Project"}, {"formula": "Nb2C", "space_group": "Pnma", "share_of_atoms": 0.429, "formation_energy_eV_per_atom": -0.591, "structure_is_from": "the Materials Project"}], "energy_above_that_mixture_meV_per_atom": 25}, "notes_on_the_results": {"notes": ["The formation energy is relative to bcc Nb, ferromagnetic fcc Co (lower in r²SCAN than its usual form) and graphite.", "The relaxed crystal is itself among the listed phases, one from the Materials Project, and the Materials Project or the COD lists a sample in its space group."]}, "run_times": {"relaxation_and_ground_state": ["The learned potential PET-OMat, first guess at the structure, which DFT may not use (28 atoms): 8 s on 4 vCPUs (Intel Xeon).", "r²SCAN single point, 2 runs (28 atoms): 18 s (5×5×5 k-mesh, light settings) and 20 s (3×3×3 k-mesh, spin-polarised) on 4 vCPUs (AMD EPYC).", "r²SCAN single point, 13 runs (spin-polarised): from 11 s (28 atoms, 128 k-points, light settings) to 3.8 min (112 atoms, 32 k-points, light settings) on 16 vCPUs (AMD EPYC), summing to 14 min.", "r²SCAN relaxation, 2 runs (spin-polarised): 27 s (28 atoms, 5×5×5 k-mesh, 5 steps) and 4.8 min (56 atoms, 64 k-points, 9 steps) on 16 vCPUs (AMD EPYC).", "r²SCAN single point with band energies (28 atoms, 6×6×6 k-mesh, bands at 29 k-points, spin-polarised): 29 s on 16 vCPUs (AMD EPYC).", "Together these used 5.3 vCPU-hours."]}}